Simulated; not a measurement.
{"formula": "C16H13FO3S", "space_group": "P-1", "property": "relaxed structure and formation energy", "method": {"name": "r²SCAN+rVV10", "program": "dft", "known_error": "On molecular and organic crystals with hydrogen in our tests, none with a Hubbard U, it put 14 formation energies 0.1 eV per atom below their measured enthalpies, and made volumes 5% too small, on average. Its competing phases and elements may have used any of our builds. Put on one zero, their energies agreed within 0.13 meV per atom in nine of ten, but about one magnetic run in fifty ended in another state."}, "notes": ["The hull is built from a list of measured and predicted phases of these elements, in the same method. Most of those were relaxed by a learned potential and then loosely by DFT, which in a few left the potential's cell as it was.", "The formation energy leaves out zero-point energy, which matters with so much hydrogen.", "The cohesive energy is relative to free atoms, and not to free molecules.", "An organic compound can lie far above the hull and still keep, since its bonds change only over high barriers.", "The groups are judged by their atoms' distances, and leave out bonds to metals.", "A label such as C1 counts that element's sites, in the structure's order.", "The formation energy is relative to graphite, H₂ molecules, O₂ molecules, orthorhombic S₈ and F₂ molecules.", "Our list of phases has no other structure of this formula, so none was compared.", "In a crystal of molecules, the gap in r²SCAN+rVV10 was typically 35 to 45% narrower than by G₀W₀ in our tests."], "caution": "Some of these results are doubtful; see the notes after them.", "values": {"formation_energy_eV_per_atom": -0.213, "energy_above_hull_meV_per_atom": 232, "cohesive_energy_eV_per_atom": 5.1, "band_gap_eV": 3.51, "gap_is_direct": false, "least_direct_gap_eV": 3.57, "density_g_per_cm3": 1.54, "volume_Å3_per_atom": 9.67, "magnetic_order": "none", "covalent_groups_of_non_metals_per_formula_unit": {"C16H13FO3S": 1}, "dimensions_of_bonding": 0, "is_polar": false, "nearest_neighbours_Å": {"C–H": 1.08, "C–F": 1.36, "C–O": 1.36, "C–C": 1.37, "O–S": 1.44}, "neighbours": {"C1, C2, C4, C5, C7, C10 and C16": "1 H at 1.08 to 1.09 Å and 2 C at 1.38 to 1.40 Å (C–C–C 116 to 121°)", "C3 and C13": "3 C at 1.39 to 1.50 Å", "C6 and C14": "2 C at 1.37 to 1.44 Å (107 to 122° apart) and 1 S at 1.74 to 1.76 Å", "C8 and C12": "3 H at 1.09 to 1.10 Å and 1 C at 1.47 to 1.50 Å", "C9 and C11": "1 O at 1.36 to 1.37 Å and 2 C at 1.37 to 1.47 Å", "C15": "1 F at 1.36 Å and 2 C at 1.38 and 1.39 Å", "H1, H2, H3, H4, H5, H6, H7, H8, H9, H10, H11, H12 and H13": "1 C at 1.08 to 1.10 Å", "O1": "2 C at 1.36 and 1.37 Å (107° apart)", "O2 and O3": "1 S at 1.44 Å", "S": "2 O at 1.44 Å (120° apart) and 2 C at 1.74 and 1.76 Å", "F": "1 C at 1.36 Å"}, "lowest_mixture_of_other_formulas": [{"formula": "C", "share_of_atoms": 0.426}, {"formula": "CH4", "space_group": "I-43m", "share_of_atoms": 0.221, "formation_energy_eV_per_atom": -0.258, "structure_is_from": "the Materials Project"}, {"formula": "H2O", "space_group": "R-3", "share_of_atoms": 0.176, "formation_energy_eV_per_atom": -1.067, "structure_is_from": "the Materials Project"}, {"formula": "(H3O)F", "space_group": "Pnma", "share_of_atoms": 0.147, "formation_energy_eV_per_atom": -1.363, "structure_is_from": "the Materials Project"}, {"formula": "S", "share_of_atoms": 0.029}], "energy_above_that_mixture_meV_per_atom": 232}, "structure": {"cell": {"a": 7.223, "b": 9.34, "c": 10.127, "alpha": 85.48, "beta": 76.45, "gamma": 82.39}, "sites": [["C", "2i", 0.0209, 0.0484, 0.3159], ["C", "2i", 0.0313, 0.1504, 0.8583], ["C", "2i", 0.1367, 0.9153, 0.1099], ["C", "2i", 0.1465, 0.0182, 0.6516], ["C", "2i", 0.1605, 0.0149, 0.199], ["C", "2i", 0.1692, 0.1175, 0.7403], ["C", "2i", 0.1913, 0.6268, 0.3766], ["C", "2i", 0.2208, 0.5362, 0.8465], ["C", "2i", 0.2266, 0.5511, 0.4925], ["C", "2i", 0.2266, 0.5481, 0.2607], ["C", "2i", 0.2488, 0.498, 0.7043], ["C", "2i", 0.2867, 0.8794, -0.016], ["C", "2i", 0.2967, 0.4041, 0.498], ["C", "2i", 0.3114, 0.3729, 0.6369], ["C", "2i", 0.2939, 0.4017, 0.2664], ["C", "2i", 0.3329, 0.3252, 0.3812], ["H", "2i", 0.0415, 0.1278, 0.382], ["H", "2i", 0.058, 0.2242, 0.9275], ["H", "2i", 0.071, 0.5798, 0.8849], ["H", "2i", 0.1419, 0.7414, 0.3752], ["H", "2i", 0.2052, 0.5996, 0.165], ["H", "2i", 0.2213, 0.8585, 0.9016], ["H", "2i", 0.2582, 0.9913, 0.5622], ["H", "2i", 0.2598, 0.4423, 0.9092], ["H", "2i", 0.29, 0.0677, 0.175], ["H", "2i", 0.3092, 0.6206, 0.8526], ["H", "2i", 0.374, 0.9677, 0.9503], ["H", "2i", 0.383, 0.7839, 0.0038], ["H", "2i", 0.3896, 0.2118, 0.3794], ["O", "2i", 0.1991, 0.6071, 0.6176], ["O", "2i", 0.4243, 0.2227, 0.8353], ["O", "2i", 0.4792, 0.8727, 0.3977], ["S", "2i", 0.3797, 0.2036, 0.7065], ["F", "2i", 0.3253, 0.3308, 0.1499]], "relaxed_in": "r²SCAN+rVV10", "before_relaxation": {"source": "a measured one from the Crystallography Open Database", "space_group": "P-1", "cell": {"a": 7.441, "b": 9.129, "c": 11.207, "alpha": 82.89, "beta": 73.3, "gamma": 77.61}, "sites": [["C", "2i", 0.0154, 0.0465, 0.305], ["C", "2i", 0.0287, 0.1477, 0.8503], ["C", "2i", 0.1385, 0.9092, 0.1182], ["C", "2i", 0.1516, 0.0111, 0.6626], ["C", "2i", 0.157, 0.0072, 0.1979], ["C", "2i", 0.1704, 0.1086, 0.7417], ["C", "2i", 0.2004, 0.6198, 0.3816], ["C", "2i", 0.2072, 0.5457, 0.8133], ["C", "2i", 0.2292, 0.5452, 0.491], ["C", "2i", 0.2414, 0.5339, 0.2816], ["C", "2i", 0.2415, 0.4976, 0.6862], ["C", "2i", 0.2952, 0.8643, 0.0033], ["C", "2i", 0.2993, 0.3913, 0.5042], ["C", "2i", 0.3067, 0.3643, 0.6323], ["C", "2i", 0.3087, 0.3802, 0.295], ["C", "2i", 0.3409, 0.3042, 0.4027], ["H", "2i", 0.0322, 0.1138, 0.3573], ["H", "2i", 0.0465, 0.2137, 0.9034], ["H", "2i", 0.0697, 0.5784, 0.8494], ["H", "2i", 0.1545, 0.7252, 0.3756], ["H", "2i", 0.224, 0.5792, 0.2037], ["H", "2i", 0.2411, 0.8342, 0.9421], ["H", "2i", 0.2496, 0.9845, 0.5888], ["H", "2i", 0.2562, 0.4613, 0.8656], ["H", "2i", 0.2702, 0.048, 0.178], ["H", "2i", 0.2729, 0.6292, 0.8091], ["H", "2i", 0.3585, 0.9495, 0.9673], ["H", "2i", 0.3885, 0.7798, 0.0254], ["H", "2i", 0.3885, 0.199, 0.4076], ["O", "2i", 0.195, 0.6097, 0.6013], ["O", "2i", 0.4118, 0.2135, 0.8188], ["O", "2i", 0.4771, 0.8969, 0.3871], ["S", "2i", 0.376, 0.1898, 0.7044], ["F", "2i", 0.3471, 0.3014, 0.1926]]}}, "measured": ["Measured at 173 K: a = 7.441 Å, b = 9.129 Å, c = 11.207 Å, α = 82.89°, β = 73.30° and γ = 77.61° (Choi et al., Acta Crystallographica E, 2014; COD 2239201). The relaxed volume is 7.5% smaller. In the measured cell, the relaxed fractional coordinates put the farthest atom 0.61 Å from its measured place."], "notes_on_the_results": {"notes": ["DFT reaches this structure both by itself and after a learned potential has taken the relaxation's first steps. No distortion of lower symmetry was looked for, except any that an order of spins or orbitals brings, so the crystal may be unstable against one.", "The crystal's relaxation moved far from the starting structure.", "Its volume ends 7% smaller and its cell's c ends 10% shorter than in the measured structure from which it began. The calculation leaves out thermal and zero-point expansion.", "The strongest bonds, judged by their lengths, form separate C₁₆H₁₃O₃SF groups, and the shortest contact between those is H–O at 2.26 Å. Between atoms other than H it is C–O at 3.10 Å.", "No moments survive from a start with parallel spins.", "The band gap is indirect, from the zone-boundary point k = (0.5, 0.5, 0) to the zone-boundary point k = (0, 0.5, 0.5). The least direct gap lies at the zone-boundary point k = (0.5, 0.5, 0). Here k is in the reciprocal axes of the conventional cell."]}, "run_times": {"relaxation_and_ground_state": ["The learned potential PET-MAD, first guess at the structure, which DFT may not use (68 atoms): 54 s on 4 vCPUs (AMD EPYC).", "r²SCAN+rVV10 single point, 2 runs (68 atoms, 18 k-points, spin-polarised): 13 to 18 s each on 16 vCPUs (AMD EPYC).", "r²SCAN+rVV10 relaxation, 5 runs (68 atoms): from 10 s (12 k-points, 2 steps) to 52 s (18 k-points, 18 steps) on 16 vCPUs, summing to 2.5 min.", "r²SCAN+rVV10 single point with band energies, 2 runs (68 atoms, 18 k-points): 23 s (bands at 59 k-points) and 45 s (bands at 96 k-points) on 16 vCPUs (AMD EPYC).", "Together these used 69 vCPU-minutes."]}}